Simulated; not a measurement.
{"formula": "GaAs", "space_group": "P6_3mc", "property": "Bader charges", "method": {"name": "r²SCAN, with Bader's analysis of the density", "program": "our DFT code", "known_error": "In our tests on over 100 crystals, our DFT code's and VASP's mean charges of an element differed by 0.01 e in the median, and by about 0.3 e at most, in perchlorates, where our DFT code's match a calculation with all the electrons."}, "notes": ["A Bader charge is not an oxidation state: in a salt it's usually smaller, and in an alloy it also counts how the atoms share the space.", "Our own script averages the atoms' charges, and gives any maximum of the density on a bond between two like atoms of a non-metal or metalloid to those atoms."], "structure": {"cell": {"a": 3.994, "c": 6.587}, "sites": [["Ga", "2b", "1/3", "2/3", 0], ["As", "2b", "1/3", "2/3", 0.3739]], "relaxed_in": "r²SCAN", "starting_structure": "a calculated one from the Open Quantum Materials Database"}, "values": {"mean_charges_e": {"Ga": 0.77, "As": -0.77}, "mean_basin_volumes_Å3": {"Ga": 16.6, "As": 28.9}}, "ground_state": {"method": "r²SCAN", "program": "our DFT code", "energy_above_hull_meV_per_atom": 11, "magnetic_order": "none"}, "notes_on_the_results": {"notes": ["The remaining notes are on the crystal's structure and ground state.", "The crystal lies 11 meV per atom above another structure of this formula, a measured one (COD 9008845) in space group F-43m.", "At its size, the gap in r²SCAN is typically 20 to 40% too narrow, by our tests, and can be under half the real one."]}, "run_times": {"this_property": ["Our DFT code, r²SCAN single point with Bader charges (4 atoms, 600 k-points): 9 s on 4 vCPUs (AMD EPYC)."]}}